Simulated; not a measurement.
{"formula": "Sr3Ti2O6", "space_group": "Immm", "property": "orbital make-up of the electronic states", "method": {"name": "r²SCAN+U (U = 1.4 eV on Ti), with Löwdin's projections of the states", "program": "our DFT code", "known_error": "In our tests on eleven compounds of Cr to Ni, VASP's U, which acts on other orbitals than our DFT code's, gave the d states 1 to 9 points more of the valence edge, in one made the lowest empty state another band's, and moved the d states' centre up by up to 0.4 eV and the anion's p down by up to 0.6 in the five where those were compared, while another choice of orbitals often changes a share by 10 to 60% of itself."}, "notes": ["Our DFT code projects the states on free atoms' orbitals, made orthogonal by Löwdin's method, and our own script averages over energy, so counts and shares are approximate.", "A shell's centre is the mean energy of the middle 80% of its filled states, over all its element's atoms, and its marks are the means around their 10% and 90% points. Its count includes its share of the bonds, so a formally empty shell has one too.", "What a shell has below the lowest energy that is counted, as in the 2s bands of N, O and F, is left out, so its count can be short.", "Energies are from the Fermi level, and states are counted down to −12 eV. A shell may have gaps between its marks, so its centre is a mean and needn't be a level. Weight in a distant band can pull a mark far out, and the centre too.", "The U lowers the filled states of the shell that it acts on and raises the empty ones, so these figures depend on its size.", "Densities of states are of both spins, and are converged to about 5%, except beside narrow peaks and in dips. Those at the Fermi level are averaged over about 0.1 eV, so beside a steep edge they take in its tail.", "The rest of the states lies in shells that aren't named, such as most elements' outer s, or in no orbital, as between the atoms. Most metals' empty p shells aren't projected on, so their neighbours' counts and shares take in part of that weight.", "The empty d shell of Sr is projected on for the shares, and not for the counts.", "The d shell of Sr is wide enough to take in part of the neighbours' states, so its weight at the Fermi level can be too high.", "The remaining notes are on the crystal's structure and ground state.", "r²SCAN+U can choose the wrong magnetic order, or give one to a crystal that really has none.", "A U can give moments to a compound with one d electron that really has none, as it does the metal SrVO₃, and VO₂, whose ions really pair.", "With a U, an order of the d orbitals can distort a crystal far more than it really does."], "caution": "The crystal's structure or ground state is in some doubt; see the notes after the results.", "structure": {"cell": {"a": 3.866, "b": 3.98, "c": 20.189}, "sites": [["Sr", "2a", 0, 0, 0], ["Sr", "4i", 0, 0, 0.1837], ["Ti", "4i", 0, 0, 0.4026], ["O", "4i", 0, 0, 0.3052], ["O", "4j", 0.5, 0, 0.0927], ["O", "4j", 0.5, 0, 0.4158]], "relaxed_in": "r²SCAN+U (U = 1.4 eV on Ti)", "starting_structure": "a calculated one from the Alexandria database"}, "values": {"filled_shells": {"Ti 3d": {"electrons_per_atom": 2.2, "centre_eV": -4.71, "lower_mark_eV": -7.0, "upper_mark_eV": -0.4}, "O 2p": {"electrons_per_atom": 5.1, "centre_eV": -5.3, "lower_mark_eV": -6.8, "upper_mark_eV": -4.1}}, "states_at_the_fermi_level_per_eV_per_atom": 0.12, "mean_states_per_eV_per_atom_in_ranges_from_the_fermi_level": {"−1.5 to 0 eV": 0.12, "−0.3 to 0 eV": 0.12, "0 to 0.3 eV": 0.19, "0 to 1.5 eV": 0.41}, "shares_at_the_fermi_level_percent": {"Ti 3d": 74, "O 2p": 14, "Sr 4d": 6, "the rest": 5}, "states_at_the_fermi_level_per_eV_per_atom_of_its_element": {"Sr 4d": 0.027, "Ti 3d": 0.48, "O 2p": 0.031}}, "ground_state": {"method": "r²SCAN+U", "program": "our DFT code", "energy_above_hull_meV_per_atom": 64, "magnetic_order": "antiferromagnetic"}, "notes_on_the_results": {"notes": ["Within 1.5 eV of the Fermi level the density of states, per eV and atom and averaged over about 0.1 eV, is highest (0.66) at the upper end of that range. Unaveraged, it is under 0.002, as in a gap or a very light band, from about −3.38 to −1.38 eV.", "The remaining notes are on the crystal's structure and ground state.", "The crystal's relaxation began in space group I4/mmm with 11 atoms in the primitive cell, and didn't keep that symmetry.", "The lowest calculated mixture of competing phases rests on the fitted energy of Ti, with which that metal's compounds are usually off by 0.1 eV for each of its atoms, and seldom by over 0.3. Alloys and other metal-rich compounds of Ti are left out in r²SCAN+U, and one of them might lower the mixture.", "Against the structure on which the magnetic orders were first compared, the lowest one's relaxation strains the crystal by up to 1.7% and shifts atoms by up to 0.10 Å.", "The electrons with a U may settle in several states, and this is the lowest that a search found in this cell.", "The crystal comes out as a metal with its U, which suits insulators: a U favours moments, and an order of charges or orbitals that would open a gap can be missed."]}, "run_times": {"this_property": ["Our DFT code, r²SCAN+U single point with density of states, 2 runs (22 atoms, 405 k-points, 2,601-point k-mesh for the density of states, spin-polarised): 3.2 to 3.8 min each on 16 vCPUs (AMD EPYC).", "Of these, the runs added for the analysis of the shells (methods run: r²SCAN+U) used 51 vCPU-minutes.", "Of these, the runs added for the analysis of the Fermi level (methods run: r²SCAN+U) used 60 vCPU-minutes.", "A calculation may also rest on runs that weren't added for it."]}}